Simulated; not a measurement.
{"formula": "AgCoF4", "space_group": "P2_1/c", "property": "effective masses", "method": {"name": "r²SCAN+U without spin–orbit coupling or phonons, as the bare bands' conductivity masses, averaged over each edge's carriers at 300 K", "program": "The DFT code and BoltzTraP2 26.3.1"}, "notes": ["A carrier's mass is the harmonic mean over directions.", "The distance to the next band is the least at one k-point, among the states within 0.1 eV of the edge.", "The moments are held in their order, which a real crystal may have lost at 300 K. Another order, even of nearly the same energy, can halve or double a heavy mass.", "These masses can depend strongly on the U, and with the same U two codes differed by a quarter in one of our tests. Real carriers in such a crystal may hop as small polarons, which are left out.", "Coordinates of k are in the reciprocal axes of the conventional cell.", "The remaining notes are on the crystal's structure and ground state.", "In our tests on five chlorides and bromides, the gap in r²SCAN with a U was up to 1.5 eV too narrow. We have tested no fluoride, whose gap may be several eV too narrow.", "r²SCAN+U can choose the wrong magnetic order, or give one to a crystal that really has none."], "caution": "Some of these results are doubtful; see the notes after them.", "values": {"electron_mass_mₑ": 5.7, "electron_masses_by_direction_mₑ": {"normal to the bc plane": 3.3, "along b": 5.1, "along c": 37}, "electron_density_of_states_mass_mₑ": 14, "effective_density_of_conduction_states_at_300_K_per_cm3": 1.3e+21, "conduction_bottom_at": "near k = (0.35, 0.24, 0.04)", "distance_to_the_next_conduction_band_of_its_spin_eV": 0.38, "hole_mass_mₑ": 2.5, "hole_masses_by_direction_mₑ": {"at 8° from the normal to the bc plane": 1.6, "along b": 2.5, "at 8° from c": 5.7}, "hole_density_of_states_mass_mₑ": 4.2, "effective_density_of_valence_states_at_300_K_per_cm3": 2.2e+20, "valence_top_at": "zone-boundary point k = (0.5, 0, 0)", "distance_to_the_next_valence_band_of_its_spin_eV": 0.14}, "structure": {"cell": {"a": 5.602, "b": 5.095, "c": 5.339, "beta": 97.43}, "sites": [["Ag", "2a", 0, 0, 0], ["Co", "2d", 0.5, 0, 0.5], ["F", "4e", 0.1949, 0.1309, 0.4098], ["F", "4e", 0.3909, 0.6904, 0.2875]], "relaxed_in": "r²SCAN+U (U = 2.3 eV on Co)", "starting_structure": "a guess, made by putting other elements into another crystal's structure, and relaxing or resizing it with learned potentials"}, "ground_state": {"method": "r²SCAN+U", "program": "dft", "energy_above_hull_meV_per_atom": 0, "magnetic_order": "antiferromagnetic"}, "notes_on_the_results": {"notes": ["The conduction band comes within 0.02 eV of its bottom at the zone-boundary point k = (0.5, 0, 0) too.", "The gap of these bands, 0.64 eV, is well under HSE06's, 1.92, but HSE06 can overstate the gaps of such compounds, so either may be the nearer.", "The remaining notes are on the crystal's structure and ground state.", "The crystal's relaxation began in space group P-1 with 12 atoms in the primitive cell, and ended within 0.03 Å of the higher symmetry of space group P2_1/c."], "on_the_method": {"known_error": "We have no test on magnets or on bands as narrow as its electrons', whose masses depend strongly on the functional and the U, and whose real carriers often hop as small polarons."}}, "run_times": {"this_property": ["r²SCAN+U single point with band energies, 6 runs (12 atoms, 250 k-points, spin-polarised): from 16 s (bands at 1 k-point) to 43 s (bands at 320 k-points) on 16 vCPUs (AMD EPYC), summing to 2.7 min.", "BoltzTraP2, band interpolation and Boltzmann transport (12 atoms, 8 bands, 703 irreducible k-points): 16 s on 4 vCPUs (AMD EPYC).", "Together these used 44 vCPU-minutes."]}}